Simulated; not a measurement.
{"formula": "In3UI2Cl6", "space_group": "C2/m", "property": "magnetic ground state among collinear orders", "method": {"name": "r²SCAN+U (U = 1 eV on uranium)", "program": "dft", "known_error": "On oxides and halides of Ce and uranium we have tested it on only two measured magnets, which are too few to give its error."}, "notes": ["The moments are spins alone, and a site's is that within a sphere whose radius is about 0.4 of its atom's shortest bond.", "The values with spin–orbit coupling rest on a further run, with no atom moved and the spins started along c. All the others leave it out. A small change in an actinide's spin doesn't show that the coupling matters little.", "The moments on uranium are the spins alone, without the orbital moment, which opposes the spin and is usually as large or larger. The real moments on uranium, and their order, may be quite different, or they may vanish.", "The ground state's two gaps alone don't show whether spin–orbit coupling has inverted the bands.", "In our tests on UO₂, CeO₂ and CeF₃, the gap in r²SCAN+U was about 1 to 3 eV too narrow (against the measured gaps in Chen and Kaltsoyannis, J. Phys. Chem. C 126, 11426, 2022; Lukens et al., Chemical Science, 2023; and Itoh et al., Journal of Luminescence, 2009).", "With spin–orbit coupling a gap in r²SCAN+U is usually too narrow, unless the bands are inverted, so it needn't be nearer the real one than the gap without."], "caution": "Some of these results are doubtful; see the notes after them.", "values": {"magnetic_order": "antiferromagnetic", "kind_of_order_is_decided_in_this_method": true, "net_moment_μB_per_formula_unit": 0.0, "site_moments_μB": {"U": [2.64, -2.64]}, "with_spin_orbit": {"sizes_of_spin_moments_μB": {"U": 2.5}}, "without_it_on_the_same_k_points": {"sizes_of_spin_moments_μB": {"U": 2.64}}, "list_of_orders": [{"order": "the ground state's order (spins opposed in all of the U–U pairs at 6.31 Å, all at 7.96 Å and half at 9.14 Å)", "energy_meV_per_magnetic_atom": -2.0}, {"order": "spins opposed in all of the U–U pairs at 6.31 Å, none at 7.96 Å and all at 9.14 Å", "energy_meV_per_magnetic_atom": -1.8}, {"order": "spins opposed in all of the U–U pairs at 6.31 Å, none at 7.96 Å and none at 9.14 Å", "energy_meV_per_magnetic_atom": -1.1}, {"order": "spins opposed in none of the U–U pairs at 6.31 Å, all at 7.96 Å and half at 9.14 Å", "energy_meV_per_magnetic_atom": -0.6}, {"order": "parallel spins", "energy_meV_per_magnetic_atom": 0}]}, "structure": {"cell": {"a": 16.452, "b": 7.964, "c": 6.308, "beta": 97.17}, "sites": [["In", "2a", 0, 0, 0], ["In", "4f", 0.25, 0.25, 0.5], ["U", "2d", 0, 0.5, 0.5], ["I", "4i", 0.1501, 0, 0.8358], ["Cl", "4i", 0.3505, 0, 0.2648], ["Cl", "8j", 0.0634, 0.2464, 0.2616]], "relaxed_in": "r²SCAN+U (U = 1 eV on uranium)", "starting_structure": "a calculated one from the Alexandria database"}, "ground_state": {"method": "r²SCAN+U", "program": "dft", "energy_above_hull_meV_per_atom": 102}, "notes_on_the_results": {"notes": ["By their coarse meshes of k-points, the list's energies can be several meV off.", "The crystal's relaxation moved far from the starting structure.", "Spins are opposed in all of the U–U pairs at 6.31 Å and in all at 7.96 Å. The spins form alternating (1 1 −1) layers, 4.8 Å apart. With its spins parallel, the net moment is 3.00 μB per formula unit, which counts the spin outside the spheres too.", "This is the lowest state found from 11 collinear starts. The list's distances and energies, per U, are from rougher runs with fewer k-points, on the structure relaxed from parallel spins. With the full k-points, and relaxed only where that promised a gain, this state lies 1.2 meV per U below parallel spins. Relaxing this order promised next to no gain, so its structure is the one to which the parallel start relaxed. The list leaves out further states, from −0.5 up.", "The electrons with a U may settle in several states, and this is the lowest that a search found in this cell."]}}